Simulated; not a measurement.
{"title": "HCl breaking the Si–Si chain bond of (*Si)(*SiH)₂Si(OCH₃), on Si(110), with one H on each top Si atom", "sort": "cleavage of a chain bond", "process": "chemical etching, by neutral molecules or atoms in a vacuum, with no ions, light or solvent", "equation": "(*Si)(*SiH)₂Si(OCH₃) + HCl(g) → (*Si)(*SiH)SiCl(OCH₃) + *SiH₂", "notation": "A star marks an atom that is bound to the rest of the solid, a dot a dangling bond, and (g) one molecule or atom in the gas.", "surface": "Si(110), with one H on each top Si atom. On the reacting Si atom, OCH₃ took the place of H.", "molecules": ["HCl, hydrogen chloride"], "series": [{"series": "A molecule breaks one of a surface atom's bonds (the proton's relay: none; the surface: Si(110), with one H on each top Si atom; the site: 1; the bond: to *SiH (a chain bond); the atom's end groups: (OCH₃); the atom's bonds to the solid: 3)", "what_changes": "the etchant", "here": "HCl"}, {"series": "A molecule breaks one of a surface atom's bonds (the etchant: HCl; the proton's relay: none; the surface: Si(110), with one H on each top Si atom; the site: 1; the bond: to *SiH (a chain bond); the atom's bonds to the solid: 3)", "what_changes": "the atom's end groups", "here": "(OCH₃)"}, {"series": "A molecule breaks one of a surface atom's bonds (the etchant: HCl; the proton's relay: none; the atom's end groups: (OCH₃); the atom's bonds to the solid: 3; the kind of bond: one to the solid)", "what_changes": "the surface and its site", "here": "Si(110), with one H on each top Si atom; site 1; (*Si)(*SiH)₂Si(OCH₃); bond to *SiH (a chain bond)"}], "method": {"slab": "The slab was cut from the bulk crystal, with 5 atomic layers and an H-capped back. The lowest layer and its H are held. For this record DFT relaxed all but the 24 held atoms of the slab's 88 (Si₆₀CH₂₆O), in a periodic cell of 11.53 by 10.87 Å at 90° (1.25 nm²) that is 27.5 Å high. The cell's sides and the held atoms' places were set beforehand, with our DFT code, another plane-wave PAW code.", "dft": "Plane-wave PAW DFT in VASP 6.6.1, with a cutoff of 500 eV, a 2×2 mesh of k-points shifted from Γ by 0.5 and 0.5 of a step, Gaussian smearing of 0.01 eV and a dipole correction. Each gas is one molecule in a box, at the same cutoff. The PAW datasets are VASP's C_GW_new, Cl_h, H_GW, O_GW_new and Si, whose projectors are applied in real space on slabs. Structures were converged on r²SCAN+rVV10's own forces, to 0.03 eV/Å unless a doubt says otherwise, by our optimiser, in which a learned potential only chooses the next point. Each energy is then a single point from a fresh start, with its total moment held at a whole number. Where a closed shell on a slab had orbitals that polarise easily, or a narrow gap, a start with opposed moments was tried too, and a triplet if that won, if the gap was narrow or, in r²SCAN+rVV10, if one atom had filled and empty levels close together. A molecule with a small gap was tried at other total moments. Other methods began from r²SCAN+rVV10's moments, and on a slab kept an open shell's total. The lowest state is given, and that search can miss a lower one. The values in HSE06-D3(BJ), rev-vdW-DF2 and RPBE are such single points on r²SCAN+rVV10's structures, and not those methods' own minima or saddles. RPBE has no dispersion term, so can put a state that dispersion binds, as it does a large adsorbed molecule, far too high. Short launches in RPBE start each run, seed its spins, and print the charges of r²SCAN+rVV10's orbitals, which they then hold still. Their energies and forces, of which VASP can warn, aren't used. HSE06's exact exchange is on VASP's coarser grid (PRECFOCK = Fast), which by an estimate puts about 1% of such cases off by 0.02 to 0.05 eV, or over 10% of a small value.", "search": "Paths were searched with the potential PET-MAD (PET-MAD-S 1.6, learned from r²SCAN without spin), with D3(BJ) added. From 2 choices of reacting atoms it relaxed 98 poses with the bonds half made, tried to climb from 4 of them to saddles, and drove the bonds from 26 other starts, and found 4 paths, repeats included. 2 of the lowest paths were then tried in DFT. The record gives one that runs downhill from the gas if there is one, and otherwise the lowest, preferring those without side reactions. Each saddle has a negative curvature in DFT, and was followed down on both sides. A lower path, or another reaction altogether, may exist. Any barrier between the gas and the path's start wasn't searched for in DFT. Beside those counts, a second search from 24 new starts, with another learned potential, offered DFT one further path. The path that is given came from it. The lowest product was also sought by a second search, from new starts. DFT also relaxed 2 adsorbed forms that were built with the acid's H aimed at the site's own O. That gave the adsorbed complex.", "clusters": "A value “on a cluster” is the slab's in HSE06-D3(BJ), plus the named method's less HSE06-D3(BJ)'s on H15ClOSi6, which is cut from each structure around the reacting atoms, with H on its 11 cut bonds. A gas is its own cluster. Those runs are PySCF's, all-electron and scalar-relativistic (X2C), with density fitting and no counterpoise correction. The functionals are in x2c-TZVPPall with added diffuse functions, and the VV10 and rVV10 terms are evaluated on densities that were converged without them. CCSD(T) is on restricted Hartree–Fock orbitals in x2c-TZVPPall, with a frozen core, and without the empty natural orbitals that MP2 and HSE06 hardly fill. MP2 adds those orbitals and the step to x2c-QZVPPall with diffuse functions, without extrapolating. Whatever the cluster leaves out, such as most of a molecule's binding by dispersion, stays the hybrid's. As a test of the cut, the change from r²SCAN+rVV10 to HSE06-D3(BJ) in the barrier differs by 0.01 eV between cluster and slab, or 1% of that value. In six steps of deposition, ωB97M-V's values on a cluster lay a mean 0.07 eV (6%) from its values on the whole slab in our DFT code, mostly binding more, and 0.19 eV (25%) for one adsorption.", "zero_point_terms": "They are harmonic, from the vibrations of 12 atoms at and around the reacting bonds, with all the others held. DFT's are from central differences of 0.03 Å, which soften the turning of an X–H, so that a free H₂'s or HF's reads up to about 200i cm⁻¹. "}, "known_errors": ["Where 17 saddles from the same search were set against experiments, mostly for small molecules on silicon and metals, r²SCAN+rVV10's energy from the gas was off by 0.38 eV on average (70% of their mean size), and too low in 16. Against seven measured activation energies of eliminations from silanes, halodisilanes and germanes in the gas, r²SCAN+rVV10 with zero-point terms was off by 0.18 eV on average (8%), and missed our mark on the changes between like reactions (0.28 eV off, or about 100% of their mean size). On those molecules ωB97M-V (7%) and CCSD(T) (5%) met our marks. The highest step of one atom's removal didn't predict the measured activation energies of eight whole etches of Si and SiO₂, and missed our mark. Three of those, all by halogens or their atoms, had a stage for which no path to a stable product was found, and the other five were off by 0.8 eV on average (about 80%). These checks, and any counts of repeated searches, are from calculations in our DFT code, another code. The quickest 26 of 28 steps that were searched afresh in both codes had the same sort of outcome, though in one a search found only a part of the path. Their r²SCAN+rVV10 barriers and other energies differed by a mean 0.018 eV (under 2%), and by at most 0.05 eV but for two reaction energies (0.13 and 0.28 eV), whose searches probably found different products. The other 2 weren't compared.", "In a random 44 steps with a whole barrier, a harder search from another seed moved that by a mean 0.04 eV (3%), and lowered no highest saddle by over 0.05 eV, but in two it found only a barrier 0.3 or 0.5 eV (5 or 48%) higher. Of eight with a partial or stray path, it lowered one by 1.05 eV (75% of those barriers' mean). Of 11 with no barrier, it gave a saddle in one. ", "Energies are electronic ones, extrapolated to no smearing, with no zero-point, thermal or entropy terms and no spin–orbit coupling. They hold for this slab and coverage, and the slab's size wasn't varied for this case."], "reacting_bonds": {"mechanism_searched": "The reacting Si atom gains Cl, and the Si atom from which it parts gains H.", "site_and_mechanism": "directly", "bonds_to_form": ["Si49–Cl89", "Si56–H90"], "bonds_to_break": ["Cl89–H90", "Si49–Si56"]}, "outcome": "One saddle was found on the path.", "values": [{"quantity": "barrier", "definition": "The energy of the saddle less that of the adsorbed complex. The path itself starts 0.07 eV above the latter, and no barrier between those two was calculated.", "eV": {"r²SCAN+rVV10": 1.56, "CCSD(T) on a cluster": 1.84, "HSE06-D3(BJ)": 1.7, "rev-vdW-DF2": 1.46, "RPBE": 1.69, "ωB97M-V on a cluster": 1.73}, "agreement": "The slab's 3 methods with dispersion span 0.24 eV, or 15% of r²SCAN+rVV10's value.", "zero_point_term_to_add_eV": {"r²SCAN+rVV10": -0.06}}, {"quantity": "saddle's energy from the gas", "definition": "The energy of the saddle less that of the reactants apart. It's negative where the saddle lies below the gas's level.", "eV": {"r²SCAN+rVV10": 1.32, "CCSD(T) on a cluster": 1.65, "HSE06-D3(BJ)": 1.45, "rev-vdW-DF2": 1.23, "RPBE": 1.8, "ωB97M-V on a cluster": 1.53}, "agreement": "The slab's 3 methods with dispersion agree on the sign, and span 0.22 eV, or 17% of r²SCAN+rVV10's value. RPBE, without dispersion, has the same sign as r²SCAN+rVV10.", "zero_point_term_to_add_eV": {"r²SCAN+rVV10": -0.01}}, {"quantity": "reverse barrier", "definition": "The energy of the saddle less that of the path's end.", "eV": {"r²SCAN+rVV10": 1.07, "CCSD(T) on a cluster": 1.37, "HSE06-D3(BJ)": 1.19, "rev-vdW-DF2": 0.96, "RPBE": 0.74, "ωB97M-V on a cluster": 1.38}, "agreement": "The slab's 3 methods with dispersion span 0.23 eV, or 21% of r²SCAN+rVV10's value.", "zero_point_term_to_add_eV": {"r²SCAN+rVV10": -0.08}}, {"quantity": "largest rise", "definition": "Each method's own largest rise from one state to a later one, between the reactants and the products, among the states that it calculated. In r²SCAN+rVV10 it's from the adsorbed complex to the saddle.", "eV": {"r²SCAN+rVV10": 1.56, "CCSD(T) on a cluster": 1.84, "HSE06-D3(BJ)": 1.7, "rev-vdW-DF2": 1.46, "RPBE": 1.8, "ωB97M-V on a cluster": 1.73}, "agreement": "The slab's 3 methods with dispersion span 0.24 eV, or 15% of r²SCAN+rVV10's value.", "zero_point_term_to_add_eV": {"r²SCAN+rVV10": -0.06}}, {"quantity": "adsorption energy", "definition": "The energy of the adsorbed complex less that of the reactants apart. It's negative where the gas binds, before it reacts. Only places near the reacting sites were searched.", "eV": {"r²SCAN+rVV10": -0.24, "CCSD(T) on a cluster": -0.19, "HSE06-D3(BJ)": -0.25, "rev-vdW-DF2": -0.23, "RPBE": 0.12, "ωB97M-V on a cluster": -0.2}, "agreement": "The slab's 3 methods with dispersion agree on the sign, and span 0.02 eV, or 8% of r²SCAN+rVV10's value. RPBE, without dispersion, has the opposite sign to r²SCAN+rVV10.", "zero_point_term_to_add_eV": {"r²SCAN+rVV10": 0.05}}, {"quantity": "reaction energy", "definition": "The energy of the path's end less that of the reactants apart. It's negative where the step releases energy. The product is the minimum in which this path ends, and may not be the lowest.", "eV": {"r²SCAN+rVV10": 0.24, "CCSD(T) on a cluster": 0.28, "HSE06-D3(BJ)": 0.26, "rev-vdW-DF2": 0.27, "RPBE": 1.06, "ωB97M-V on a cluster": 0.15}, "agreement": "The slab's 3 methods with dispersion agree on the sign, and span 0.03 eV, or 13% of r²SCAN+rVV10's value. RPBE, without dispersion, has the same sign as r²SCAN+rVV10.", "zero_point_term_to_add_eV": {"r²SCAN+rVV10": 0.07}}], "rate_constants": {"about": "log₁₀ of rates in s⁻¹ over one saddle at one site, by harmonic transition-state theory. Each takes its method's energies, and r²SCAN+rVV10's quantum vibrations of the atoms that the zero-point terms cover, with those under 50 cm⁻¹ raised to that. The spread is that of the methods with dispersion. It isn't the whole error, since tunnelling, other paths, anharmonic motion and the other atoms' entropy are left out. None is given where a barrier is too low for the theory, or from a molecule that the method binds by under 3kT. They haven't been checked against measurements, and aren't rates of growth or etching.", "tables": [{"of": "From the gas over the saddle. It's for a free site and an ideal gas at 1 Torr, and holds while adsorbed molecules mostly desorb again. None is given where they would mostly fill the site.", "rates": [{"celsius": 25, "log10_per_second": {"r²SCAN+rVV10": -19.2, "CCSD(T) on a cluster": -24.9, "HSE06-D3(BJ)": -21.5, "rev-vdW-DF2": -17.8, "RPBE": -27.5, "ωB97M-V on a cluster": -22.9}, "spread_in_decades": 7.1}, {"celsius": 250, "log10_per_second": {"r²SCAN+rVV10": -9.7, "CCSD(T) on a cluster": -12.9, "HSE06-D3(BJ)": -11.0, "rev-vdW-DF2": -8.9, "RPBE": -14.4, "ωB97M-V on a cluster": -11.8}, "spread_in_decades": 4.0}, {"celsius": 600, "log10_per_second": {"r²SCAN+rVV10": -4.5, "CCSD(T) on a cluster": -6.4, "HSE06-D3(BJ)": -5.3, "rev-vdW-DF2": -4.0, "RPBE": -7.3, "ωB97M-V on a cluster": -5.7}, "spread_in_decades": 2.4}]}, {"of": "From the adsorbed complex over the saddle. The molecule can desorb instead, so this doesn't rank gases by how readily they react.", "rates": [{"celsius": 25, "log10_per_second": {"r²SCAN+rVV10": -13.0, "CCSD(T) on a cluster": -17.7, "HSE06-D3(BJ)": -15.4, "rev-vdW-DF2": -11.3, "RPBE": null, "ωB97M-V on a cluster": -15.9}, "spread_in_decades": 6.4}, {"celsius": 250, "log10_per_second": {"r²SCAN+rVV10": -2.0, "CCSD(T) on a cluster": null, "HSE06-D3(BJ)": -3.4, "rev-vdW-DF2": -1.1, "RPBE": null, "ωB97M-V on a cluster": -3.7}}]}, {"of": "Backwards from the path's end over the saddle.", "rates": [{"celsius": 25, "log10_per_second": {"r²SCAN+rVV10": -3.9, "CCSD(T) on a cluster": -9.0, "HSE06-D3(BJ)": -6.0, "rev-vdW-DF2": -2.0, "RPBE": 1.6, "ωB97M-V on a cluster": -9.1}, "spread_in_decades": 7.1}, {"celsius": 250, "log10_per_second": {"r²SCAN+rVV10": 3.5, "CCSD(T) on a cluster": 0.6, "HSE06-D3(BJ)": 2.4, "rev-vdW-DF2": 4.6, "RPBE": 6.7, "ωB97M-V on a cluster": 0.5}, "spread_in_decades": 4.1}, {"celsius": 600, "log10_per_second": {"r²SCAN+rVV10": 7.5, "CCSD(T) on a cluster": 5.8, "HSE06-D3(BJ)": 6.8, "rev-vdW-DF2": 8.2, "RPBE": 9.4, "ωB97M-V on a cluster": 5.7}, "spread_in_decades": 2.5}]}]}, "notes": ["A separate search over sites and conformers found no product of this equation alone that lies more than 0.05 eV below this path's."], "states": {"about": "All of these are r²SCAN+rVV10's, unless a key names another method. An atom's number is its place in the cell, and a bonded neighbour is any atom within about 1.3 times the sum of the covalent radii, which at a saddle can be a mere contact. Energies count from the surface before the step, with any arriving gas far away. An imaginary wavenumber is from DFT's curvature along a direction that the optimiser's model gave, so its size is roughly a lower limit. Stiff vibrations are the harmonic ones above 1300 cm⁻¹, of the atoms around the reacting bonds alone. A slab's gap and edges are those of the whole thin slab at its k-points, surface states and underside included, so they aren't the material's own. Those points omit Γ, so they can overstate even the slab's gap, and serve only to compare states. Where a molecule has no bound empty level, its LUMO is a state of its box. The dipole is the whole cell's, and is positive where its positive end is on top. Bader's charges are left out where their basins were doubtful, and on a slab with covalent bonds between like atoms, where their signs can mislead. Hirshfeld's are on another scale, and are usually several times smaller. ", "in_order": [{"state": "the surface before the step", "is": "a minimum", "lengths_Å": {"Si49–Si56": 2.35}, "stiff_vibrations_per_cm": [2135, 2137, 2143], "bonded_neighbours_Å": {"Si49": "O84 1.66, Si46 2.34, Si58 2.35, Si56 2.35", "Si56": "H79 1.50, Si53 2.34, Si38 2.35, Si49 2.35"}, "hirshfeld_charges_e": {"Si49": 0.16, "Si56": 0.05}, "gap_eV": {"r²SCAN+rVV10": 2.09, "HSE06-D3(BJ)": 2.52}, "band_edges_from_the_vacuum_eV": {"r²SCAN+rVV10": {"highest_filled": -5.06, "lowest_empty": -2.97}, "HSE06-D3(BJ)": {"highest_filled": -5.3, "lowest_empty": -2.78}}, "dipole_e_Å": 0.17}, {"state": "the arriving gas", "is": "a molecule of HCl", "lengths_Å": {"Cl89–H90": 1.28}, "stiff_vibrations_per_cm": [2979], "bonded_neighbours_Å": {"Cl89": "H90 1.28", "H90": "Cl89 1.28"}, "hirshfeld_charges_e": {"Cl89": -0.11, "H90": 0.11}, "homo_lumo_gap_eV": {"r²SCAN+rVV10": 7.79, "HSE06-D3(BJ)": 8.3}}, {"state": "the adsorbed complex", "is": "a minimum off the path, the lowest that was found with the gas whole, which may lie at another site", "energy_eV": -0.24, "lengths_Å": {"Cl89–H90": 1.31, "H90–O84": 1.8, "H90–C85": 2.4}, "stiff_vibrations_per_cm": [2141, 2147, 2179, 2521], "bonded_neighbours_Å": {"O84": "C85 1.44, Si49 1.68", "C85": "H88 1.09, H86 1.09, H87 1.09, O84 1.44", "Cl89": "H90 1.31", "H90": "Cl89 1.31"}, "hirshfeld_charges_e": {"O84": -0.2, "C85": -0.03, "Cl89": -0.12, "H90": 0.07}, "gap_eV": {"r²SCAN+rVV10": 2.07, "HSE06-D3(BJ)": 2.51}, "dipole_e_Å": -0.14}, {"state": "the path's start", "is": "a minimum", "energy_eV": -0.17, "lengths_Å": {"Si49–Cl89": 4.73, "Si56–H90": 3.13, "Cl89–H90": 1.29, "Si49–Si56": 2.36}}, {"state": "the saddle", "is": "a saddle", "energy_eV": 1.32, "lengths_Å": {"Si49–Cl89": 2.77, "Si56–H90": 1.65, "Cl89–H90": 1.93, "Si49–Si56": 2.79}, "angles_deg": {"H90–Cl89–Si49": 37, "Si56–Si49–Cl89": 76, "Cl89–H90–Si56": 147, "Si49–Si56–H90": 34}, "imaginary_wavenumber_per_cm": 375, "stiff_vibrations_per_cm": [1624, 2164, 2169, 2211], "bonded_neighbours_Å": {"Si49": "O84 1.63, H90 1.69, Si58 2.35, Si46 2.43, Si56 2.79", "Si56": "H79 1.49, H90 1.65, Si53 2.32, Si38 2.34, Si49 2.79", "Cl89": "none", "H90": "Si56 1.65, Si49 1.69"}, "hirshfeld_charges_e": {"Si49": 0.24, "Si56": 0.13, "Cl89": -0.27, "H90": -0.04}, "gap_eV": {"r²SCAN+rVV10": 2.02, "HSE06-D3(BJ)": 2.45}, "dipole_e_Å": -0.37}, {"state": "the path's end", "is": "a minimum", "energy_eV": 0.24, "lengths_Å": {"Si49–Cl89": 2.11, "Si56–H90": 1.5, "Cl89–H90": 2.67, "Si49–Si56": 3.3}, "stiff_vibrations_per_cm": [2081, 2147, 2172, 2196], "bonded_neighbours_Å": {"Si49": "O84 1.66, Cl89 2.11, Si58 2.36, Si46 2.41", "Si56": "H79 1.49, H90 1.50, Si38 2.30, Si53 2.33", "Cl89": "Si49 2.11", "H90": "Si56 1.50"}, "hirshfeld_charges_e": {"Si49": 0.24, "Si56": 0.12, "Cl89": -0.07, "H90": -0.09}, "gap_eV": {"r²SCAN+rVV10": 2.05, "HSE06-D3(BJ)": 2.49}, "dipole_e_Å": 0.07}]}, "structures": {"about": "Positions in Å of the reacting groups and the atoms that hold them, with the vacuum along +z. The minima and saddles are r²SCAN+rVV10's. The slab is periodic in its plane, so two bonded atoms may be printed a cell apart.", "the path's start": "Si38 3.85 6.80 12.95; Si46 5.77 2.72 12.93; Si49 5.77 4.05 14.85; Si53 1.92 4.09 14.87; Si56 3.85 5.41 14.85; Si58 7.68 5.43 14.88; H79 3.82 6.32 16.05; O84 5.77 2.93 16.06; Cl89 5.46 6.84 18.66; H90 4.87 6.69 17.52", "the saddle": "Si38 3.87 6.81 12.91; Si46 5.73 2.81 13.03; Si49 5.94 4.04 15.11; Si53 1.90 4.02 14.85; Si56 3.63 5.57 14.87; Si58 7.78 5.49 14.93; H79 3.34 6.56 15.95; O84 5.81 2.67 15.97; Cl89 5.79 5.37 17.54; H90 4.92 5.17 15.82", "the path's end": "Si38 3.74 6.91 12.81; Si46 5.81 2.67 13.12; Si49 6.28 3.67 15.26; Si53 1.94 4.13 14.82; Si56 3.69 5.65 14.74; Si58 7.77 5.48 14.95; H79 3.79 6.49 15.96; O84 7.31 2.56 15.94; Cl89 4.86 3.72 16.82; H90 5.03 5.03 14.50"}, "run_times": ["relaxations with the learned potential PET-MAD and D3(BJ) (88 atoms): 128 s on 8 vCPUs (AMD EPYC).", "search for the step's paths with the learned potential PET-MAD and D3(BJ) (90 atoms): 2,537 s on 16 vCPUs (Intel Xeon).", "starts for a second search with the learned potential PET-MAD and D3(BJ) (90 atoms): 260 s on 8 vCPUs (AMD EPYC).", "searches for saddles and their ends with a learned potential, and not DFT (90 atoms): 74 s on one shared H100.", "single points on a second search's paths with the learned potential PET-MAD and D3(BJ) (90 atoms): 39 s on 4 vCPUs (AMD EPYC).", "search for the lowest product with the learned potential PET-MAD and D3(BJ) (90 atoms): 292 s on 16 vCPUs (Intel Xeon).", "first guesses at the step's saddles with the learned potential PET-MAD and D3(BJ) (90 atoms): 203 s on 16 vCPUs (Intel Xeon).", "relaxations with a learned potential, and not DFT (90 atoms): 59 s on one shared H100.", "checks of the proposed structures with the learned potential PET-MAD and D3(BJ) (90 atoms): 24 s on 8 vCPUs (AMD EPYC).", "single points of a molecule or a capped cluster in HSE06-D3(BJ), ωB97M-V, r²SCAN+rVV10, in a triple-zeta basis, in PySCF, 5 runs (2 to 23 atoms): 6 to 429 s each on 8 vCPUs (AMD EPYC, Intel Xeon).", "CCSD(T) of a molecule or a capped cluster in a triple-zeta basis, with MP2 in a quadruple-zeta one, in PySCF, 4 runs (21 to 23 atoms): 369 to 1,104 s each on 16 vCPUs (AMD EPYC, Intel Xeon).", "CCSD(T) of a molecule or a capped cluster in a triple-zeta basis, with MP2 in a quadruple-zeta one, in PySCF (2 atoms): 8 s on 8 vCPUs (AMD EPYC)."]}